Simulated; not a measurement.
{"formula": "VTe3", "space_group": "Cmcm", "property": "band gap", "method": {"name": "HSE06, without phonons or spin–orbit coupling", "program": "dft", "known_error": "In our tests HSE06 left no gap in two magnets that are measured to have one of about 1 eV or more."}, "notes": ["The calculation keeps the crystal's symmetry, so it could miss a gap that needs orbitals or charges to order, or atoms to pair.", "The remaining notes are on the crystal's structure and ground state.", "r²SCAN+rVV10 can give a metal moments that are too large, or that the real one lacks, and can choose the wrong order."], "caution": "The crystal's structure or ground state is in some doubt; see the notes after the results.", "structure": {"cell": {"a": 3.548, "b": 13.513, "c": 8.417}, "sites": [["V", "4c", 0, 0.2377, 0.25], ["Te", "4c", 0, 0.5885, 0.25], ["Te", "8f", 0, 0.1486, 0.5643]], "relaxed_in": "r²SCAN+rVV10", "starting_structure": "a calculated one from the Alexandria database"}, "values": {"band_gap_eV": 0.0}, "ground_state": {"method": "r²SCAN+rVV10", "program": "dft", "energy_above_hull_meV_per_atom": 162, "band_gap_eV": 0.0, "band_gap_with_spin_orbit_eV": 0.0, "magnetic_order": "antiferromagnetic"}, "notes_on_the_results": {"notes": ["The remaining notes are on the crystal's structure and ground state.", "Another structure of this formula, one built by analogy with a form of CrTe₃, in space group P2_1/c, lies 105 meV per atom below the crystal.", "In its magnetic order, a distortion shifts atoms by up to 0.02 Å, which is averaged out in the structure that is given."]}, "run_times": {"this_property": ["HSE06 single point with band energies (16 atoms, 40 k-points, bands at 9 k-points, spin-polarised): 31 min on 32 vCPUs (AMD EPYC).", "PBEsol+U single point, 2 runs (16 atoms, 12 k-points, spin-polarised): 9 to 15 s each on 4 vCPUs.", "PBEsol+U search for the lowest filling of the orbitals (16 atoms, 12 k-points, spin-polarised, light settings): 72 s on 4 vCPUs (AMD EPYC).", "HSE06 single point (16 atoms, 40 k-points, spin-polarised): 6.8 min on 32 vCPUs (AMD EPYC).", "Together these used 20 vCPU-hours."]}}